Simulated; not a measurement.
{"fragment": "cyclo[CH(SiCl)CHCHCHCH]", "formula": "SiC5H5Cl", "face": "CsCl-type RuSi(110)", "about": "Part of a network of reactions for the thermal atomic layer deposition of RuSi on itself. The slab was cut from the crystal at rev-vdW-DF2's lattice (a = 2.931 Å), and is 6.3 Å thick, with its lowest 50% of atoms held and Ru and Si outermost. In rev-vdW-DF2 it had the lowest surface energy of 8 endings of 5 low-index faces that aren't polar, each in its smallest cell, at chemical potentials midway between those of the film's equilibria with its two neighbouring solids. In rev-vdW-DF2's tests of this slab with Cl, CO and an adatom, a finer k-mesh than the energies' moved an energy of adsorption by up to 0.03 eV (1.5%), a wider cell (where the site was the same) by 0.02 eV (1.1%), and more held layers by 0.04 eV (2.2%), where the percentages are of those energies' mean size. The film is taken to be this form of the crystal, though it may grow in another, or be amorphous.", "method": "Plane-wave PAW DFT. rev-vdW-DF2 made the structures and vibrations, from starts that learned potentials proposed, and r²SCAN+rVV10, optB88-vdW and RPBE are single points on those structures. optB88-vdW is close kin to rev-vdW-DF2, so their agreement shows little, and RPBE has no dispersion, so it binds large fragments too weakly. A star marks what is adsorbed. Each fragment is alone in its cell on a clean face, where a film that grows is crowded and rough. Energies are electronic, with no zero-point energy unless they say so. The slab is Ru32Si32, with its lowest 32 atoms held, in a cell of 0.97 nm² by 22.5 Å, with a dipole correction. Its k-mesh is 2×2 shifted for structures and 3×3 for energies, which are extrapolated from a Gaussian smearing of 0.2 eV. Each energy had a search for lower electronic states. rev-vdW-DF2's also tested for a magnet, and the other methods have spin only where it found one. Free molecules and solids were relaxed in rev-vdW-DF2 too, in cells and meshes of their own, and each method has one cutoff for them and the slab. Atoms count as bonded within 1.22 times the sum of their covalent radii plus 0.1 Å, and hollows of different stacking aren't told apart. Wavenumbers are with the slab held still, so by the reduced mass the stretch of a bond to one of its atoms is too low, by up to about half where that atom is much the lighter.", "search": "The learned potential PET-MAD relaxed 112 starts, which were made by docking it at random sites. It then tried 96 changes to the lowest. Another learned potential relaxed 144 more starts. DFT relaxed 3 of the proposed structures.", "known_errors": ["Against 9 binding energies of H, O and small molecules on Ru, Rh and Ir, derived from measurements, the mean absolute error was 0.33 eV (29% of the mean size) in rev-vdW-DF2, 0.49 (43%) in r²SCAN+rVV10, 0.33 (29%) in optB88-vdW and 0.29 (25%) in RPBE. In rev-vdW-DF2, all of them were too strong. RPBE's error is mostly that of NH₃ and two alkanes, which it binds too weakly or not at all. In rev-vdW-DF2, 7 differences between them of over 0.2 eV (0.61 on average) were 25% off, and 100% had the right sign. So rev-vdW-DF2 missed our pass mark (0.2 eV and 25%, with differences under 50% off and 85% right in sign). Trends between faces are barely tested. No measured case had a halogen, a precursor or a large ligand, or was on Mo or a compound.", "A random 75 early fragments were searched again, about three times as hard and from another seed. In rev-vdW-DF2 that found a state over 0.1 eV lower (3% of a mean formation energy) in 6 of them, by at most 0.8 eV. The larger ones among them had had about 50 to 65 starts on PET-MAD, where later ones have 112."], "first_starts_that_became_something_else_on_PET-MAD": {"[Cl][Si]1[CH]2[CH][CH][CH][CH]21*": 25, "cyclo[C(SiHCl)CHCHCHCH]*": 2}, "formation_energy_eV": {"reaction": "HCl(g) + SiH4(g) + 5 CH4(g) → cyclo[CH(SiCl)CHCHCHCH]* + 10 H2(g)", "rev-vdW-DF2": 3.07, "r²SCAN+rVV10": 3.75, "optB88-vdW": 3.27, "RPBE": 5.43, "range": "2.36 eV, 61% of their mean size (0.68 eV without RPBE)", "signs": "agree"}, "in_rev-vdW-DF2": {"bonded": "Si to 2 Ru and 1 Si; C to 1 Ru (×4)", "bonds_to_the_slab_Å": {"Si2–Ru(s)": [2.43, 2.43], "Si2–Si(s)": [2.59], "C5–Ru(s)": [2.36], "C7–Ru(s)": [2.28], "C9–Ru(s)": [2.28], "C11–Ru(s)": [2.36]}, "own_bonds_Å": {"Cl1–Si2": 2.11, "Si2–C3": 1.97, "C3–C5": 1.52, "C5–C7": 1.42, "C7–C9": 1.49, "C3–C11": 1.52, "C9–C11": 1.42}, "bader_charge_e": -0.02, "bader_charges_e": {"Cl1": -0.75, "Si2": 1.48, "C3": -0.58, "C5": -0.11, "C7": -0.12, "C9": -0.12, "C11": -0.11}, "work_function_eV": {"clean": 5.14, "with_it": 4.65}, "d_band_centre_of_the_bonded_atoms_when_clean_eV": -1.33, "largest_move_of_a_slab_atom_Å": 0.25, "wavenumbers_cm-1": "54 87 140 141 165 219 235 252 322 359 393 505 572 656 743 767 792 794 871 907 919 959 961 1038 1039 1052 1150 1225 1298 1328 1378 2875 3083 3089 3097 3102", "poses_and_their_eV_above_it_on_the_structures_mesh": [["Si to 2 Ru and 1 Si; C to 1 Ru (×4)", 0.0], ["Si to 2 Ru and 1 Si; C to 1 Ru (×2)", 0.47]], "structure_Å": "Cl1 0.00 0.00 3.56; Si2 -0.95 0.68 1.81; C3 -2.46 1.74 2.52; H4 -2.31 1.63 3.62; C5 -2.51 3.23 2.23; H6 -1.72 3.89 2.60; C7 -3.86 3.64 2.15; H8 -4.23 4.61 2.50; C9 -4.72 2.43 2.15; H10 -5.75 2.45 2.50; C11 -3.88 1.29 2.23; H12 -4.24 0.33 2.60; Si(s) -2.24 1.58 -0.25; Ru(s) 0.30 1.55 -0.07; Ru(s) -1.36 -0.80 -0.07; Ru(s) -3.05 3.91 0.04; Ru(s) -4.70 1.57 0.04"}, "run_times": ["a search for a fragment's poses with the learned potential PET-MAD (76 atoms): 453 s on 16 vCPUs (AMD EPYC).", "relaxations with a learned potential, and not DFT (76 atoms): 15 s on one shared H100.", "rev-vdW-DF2 relaxation of a slab, 4 runs (64 to 76 atoms): 22 to 404 s each on 16 vCPUs (AMD EPYC, Intel Xeon).", "rev-vdW-DF2 single point on a slab, with a search for lower electronic states, 3 runs (64 to 76 atoms): 13 to 306 s each on 16 vCPUs (AMD EPYC, Intel Xeon).", "r²SCAN+rVV10 single point on a slab, with a search for lower electronic states, 2 runs (64 to 76 atoms): 57 to 234 s each on 16 vCPUs (AMD EPYC, Intel Xeon).", "optB88-vdW single point on a slab, with a search for lower electronic states, 2 runs (64 to 76 atoms): 25 to 34 s each on 16 vCPUs (AMD EPYC).", "RPBE single point on a slab, with a search for lower electronic states, 2 runs (64 to 76 atoms): 15 to 21 s each on 16 vCPUs (AMD EPYC).", "rev-vdW-DF2 force constants of an adsorbate by finite differences in the DFT code, 2 runs (76 atoms): 282 to 292 s each on 16 vCPUs (AMD EPYC)."]}